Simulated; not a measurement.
{"film": "amorphous In–Zn oxide (In:Zn = 1:3)", "defect": "an oxygen vacancy", "method": "Plane-wave PAW DFT in VASP 6.6.1, with the potentials In_d, Ga_d_GW, Zn, O and H, at 450 eV, in a periodic amorphous cell of about 72 metal atoms, made self-consistent at the one k-point (¼, ¼, ¼). Each run begins with a rough one in PBEsol, which in a charged cell gives a BRMIX warning, as it starts from neutral atoms. Every run is a single point at a structure that r²SCAN relaxed in our DFT code, in a cell that a learned potential had quenched. A defect's structure is a minimum from a search about one site. It needn't be the lowest there, nor its charge the stable one. The cell has one defect for about 100 O, and a uniform background cancels any charge. Its O are matched to the perfect film's by the least movement, which also names any vacant site, and a distance from the defect is from the nearest of that site and its H. r²SCAN and LAK are meta-GGAs, and HSE06 is a screened hybrid. A shift is a core electron's binding energy, as XPS sees it, less its element's mean in the perfect cell. An initial-state shift has no hole, and is that of the depth of r²SCAN's 1s level, for the metals too. A shift with the hole comes from the cost in total energy of taking an electron from one atom's O 1s, In 3d, Ga 2p or Zn 2p shell and out of the cell, while the valence electrons relax, without spin, and the atoms and the other core electrons are held. That cost less the 1s level's depth is set against its mean over eight O, or two atoms of that metal, drawn at random from the perfect cell, and the difference is added to the initial-state shift. A defect's cell is aligned with the perfect one on the levels of the half of the atoms that lie furthest from the defect. The atoms described are any hydroxyl's O, the nearest metal to any H on metal and, where electrons are trapped, the nearby metal or pair of metals whose spheres gain most s electrons in r²SCAN. Beside an H, those must also match the metals that hold the electrons in our DFT code. If that leaves no O or no metal, the most changed one is added, which is that within 4 Å whose 1s level the defect moves most, up or down. In, Ga and Zn count as bonded to O within 2.65, 2.35 and 2.5 Å, and to H within 2.45, 2.2 and 2.25, and H to O within 1.3.", "film's_making": "The film is modelled by 7 cubic, periodic and stoichiometric cells of 153 atoms, with no surface and no hydrogen of their own. A learned potential cooled each from a melt, at 30 K/ps from 1,900 to 700 K, at no pressure. Most compositions were cooled more slowly, but those like this one then tend to crystallise. 3 more of this film's cells were dropped for beginning to crystallise. r²SCAN relaxed the cells to zero pressure, though a cube keeps a shear stress of about 1 GPa, and aged them: it put a vacancy (neutral, and +2) or a proton at each O, or a hydride beside each metal atom, relaxed, undid that and relaxed again, and kept any form that was over 0.04 eV lower with no O–O or metal–metal bond. A wider search can still find lower ones. A sputtered or ALD film isn't made so, and its structure may differ.", "known_errors": "An initial-state shift can have the wrong sign beside a defect: in our first 450 or so defects, r²SCAN's hole added 0.4 to 1.0 eV at a hydroxyl, and took 0.3 to 1.0 eV from a metal with trapped electrons, 0.2 ± 0.1 from a hydride's metal and 0.1 ± 0.2 from an O beside a vacancy. Beside a charged defect that was alone, with no free carriers, the shifts would be roughly 0.2 eV higher for each positive charge and lower for each negative one, which can be 100% of them, and that isn't added. The few drawn atoms leave the zero of the shifts with a hole unsure by about 0.04 eV, or 8% of a shift of 0.5 eV. In five defects' cells, a cutoff of 600 eV or four k-points moved r²SCAN's shifts by at most 0.01 eV, or 2% of their mean size. Between gases, such shifts were within about 5% of those of PySCF with all electrons, though each metal had only two or three gases. No larger cell was tried, and no second code has repeated a film.", "lab_check": "Against hydroxyls' measured O 1s shifts in eight crystalline hydroxides and oxyhydroxides, r²SCAN's were 14% (0.16 eV) off on average, mostly too small, which passes our bar of 25%. LAK's and HSE06's were 12% off. In amorphous InGaZnO₄, ZnGa₂O₄ and ZnAl₂O₄, seven separations of O 1s from a metal's line, less the same in that metal's own oxide, were 92% (0.23 eV) off in r²SCAN, which misses that bar, though the sources themselves scatter by 0.1 to 0.3 eV. The shifts of metal–metal bonds in GaSe and InSe had the right sign and were 33% too small, but are too few for a test. No shift at a vacancy or a hydride was checked.", "series": "XPS shifts: oxygen vacancies in amorphous In–Zn oxide (In:Zn = 1:3)", "cell": {"name": "cell 5, site 72", "atoms_with_no_defect": "In18 Zn54 O81", "side_Å": 12.4, "film's_density_g/cm³": 6.03}, "charge": "+2", "metals_about_the_vacant_site_in_the_perfect_film": "Zn4", "atoms_within_4_Å_of_the_defect_or_described_below,_by_their_numbers_in_this_cell,_xyz_in_Å": "the vacant site: 0.00 0.00 0.00; Zn 59: 1.04 1.40 -1.42; Zn 37: 1.78 -0.58 1.47; O 102: 1.07 -0.59 -2.22; Zn 39: -2.45 0.16 0.65; Zn 50: 0.78 -2.35 -1.32; O 126: 1.85 -2.15 0.28; O 151: 1.02 2.87 -0.05; O 79: -2.34 -1.20 2.01; O 114: 1.91 1.13 2.51; O 133: -3.12 0.81 -0.98; O 135: -0.22 1.87 -2.88; O 119: 0.92 -1.37 3.03; Zn 56: -0.41 -0.03 -3.49; O 140: -2.44 1.70 1.96; Zn 58: -2.40 -2.19 -1.76; O 146: -0.84 -3.35 -1.47; Zn 52: -0.96 -1.41 3.38; O 74: 3.73 -0.18 0.89; O 112: 2.93 1.85 -1.66; O 143: -2.18 -0.90 -3.15", "atoms": [{"line": "O 1s of atom 102", "is": "the most changed O within 4 Å", "neighbours_(and_how_many_O_each_metal_has)": "Zn at 1.97 Å (4 O), Zn at 2.00 Å (4 O), Zn at 2.03 Å (4 O), Zn at 2.15 Å (4 O)", "from_the_defect_Å": 2.53, "in_the_perfect_film": "Zn at 1.88 Å (4 O), Zn at 1.95 Å (4 O), Zn at 1.96 Å (4 O)", "moved_from_there_Å": 0.35, "initial-state_shift_in_r²SCAN_eV": 0.71, "of_which_the_change_from_the_perfect_film_eV": 0.96, "shift_with_the_hole_eV": {"r²SCAN": 0.58, "LAK": 0.6, "HSE06": 0.63}}, {"line": "Zn 2p of atom 39", "is": "the most changed metal within 4 Å", "neighbours": "O at 1.87, 1.92, 2.03 and 2.48 Å; nearest metal In at 2.77 Å", "from_the_defect_Å": 2.54, "in_the_perfect_film": "O at 1.96, 1.98, 2.05 and 2.09 Å; nearest metal In at 2.99 Å", "moved_from_there_Å": 0.59, "initial-state_shift_in_r²SCAN_eV": 0.97, "of_which_the_change_from_the_perfect_film_eV": 0.99, "shift_with_the_hole_eV": {"r²SCAN": 0.79, "LAK": 0.78, "HSE06": 0.87}}], "other_atoms_within_4_Å": {"columns": "the atom (and its neighbours), its distance from the defect in Å, its initial-state shift in r²SCAN, and the change in that from the perfect film, in eV", "rows": ["Zn 59 (4 O) 2.25 0.58 0.74", "Zn 37 (4 O) 2.38 0.27 0.58", "Zn 50 (4 O) 2.81 0.56 0.76", "O 126 (InZn3, was InZn2) 2.85 0.09 0.33", "O 151 (In2Zn2) 3.05 0.09 0.30", "O 79 (InZn3) 3.31 0.23 0.25", "O 114 (InZn3) 3.35 -0.17 0.27", "O 133 (InZn3) 3.37 0.18 0.31", "O 135 (InZn3) 3.44 0.62 0.21", "O 119 (Zn4) 3.44 -0.36 0.00", "Zn 56 (4 O) 3.51 0.18 0.31", "O 140 (InZn3) 3.56 0.00 0.06", "Zn 58 (4 O) 3.69 0.30 0.28", "O 146 (Zn4) 3.76 0.48 0.24", "Zn 52 (4 O) 3.79 -0.32 0.00", "O 74 (InZn3) 3.84 -0.11 -0.05", "O 112 (InZn3) 3.84 0.38 0.17", "O 143 (Zn4) 3.94 0.20 0.19"]}, "initial-state_shifts_in_r²SCAN_of_the_cell's_80_O": {"mean_change_from_the_perfect_film_of_the_13_within_4_Å_eV": 0.25, "greatest_eV": {"here": 1.02, "at_the_same_sites_in_the_perfect_film": 0.92}, "number_over_+0.8_eV": {"here": 1, "at_the_same_sites_in_the_perfect_film": 1}}, "rough_addition_to_the_shifts_beside_the_defect_if_it_were_alone,_with_no_background_or_free_carriers,_as_a_point_charge_in_the_film's_calculated_static_permittivity_eV": 0.41, "mean_seconds_for_one_hole_on_16_vCPUs,_with_the_last_two_starting_from_r²SCAN's_orbitals": {"the start in PBEsol": 208, "r²SCAN": 345, "LAK": 538, "HSE06": 1959}, "run_times": ["r²SCAN ground state, with core levels and field gradients, in VASP, 2 runs (152 to 153 atoms): 447 to 571 s each on 16 vCPUs (AMD EPYC, Intel Xeon).", "single points with a core hole in r²SCAN, then LAK, then HSE06, in VASP, 2 runs (152 atoms): 2,485 to 3,619 s each on 16 vCPUs (AMD EPYC, Intel Xeon).", "LAK ground state, with core levels and field gradients, in VASP (152 atoms): 525 s on 16 vCPUs (AMD EPYC).", "HSE06 ground state, with core levels and field gradients, in VASP (152 atoms): 2,117 s on 16 vCPUs (Intel Xeon)."]}